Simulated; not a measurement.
{"formula": "Zr3NiCu2Al3", "space_group": "P-62m", "property": "relaxed structure and formation energy", "method": {"name": "r²SCAN", "program": "dft", "known_error": "On alloys and other crystals with few anions or none in our tests, it missed measured formation enthalpies by 0.05 eV per atom and volumes by 1.5% on average. Its competing phases and elements may have used any of our builds. Put on one zero, their energies agreed within 0.13 meV per atom in nine of ten, but about one magnetic run in fifty ended in another state."}, "notes": ["The hull is built from a list of measured and predicted phases of these elements, in the same method. Most of those were relaxed by a learned potential and then loosely by DFT, which in a few left the potential's cell as it was.", "In our tests the cohesive energies of 22 transition metals missed by 0.4 eV per atom on average, and a compound carries its elements' errors in proportion.", "The states at the Fermi level are averaged over about 0.1 eV.", "The formation energy is relative to ω-Zr (lower in r²SCAN than its usual form), ferromagnetic fcc Ni, fcc Cu and fcc Al.", "Our list of phases has no other structure of this formula, so none was compared."], "values": {"formation_energy_eV_per_atom": -0.569, "energy_above_hull_meV_per_atom": 0, "cohesive_energy_eV_per_atom": 5.05, "band_gap_eV": 0.0, "states_at_fermi_level_per_eV_per_atom": 0.45, "unenhanced_sommerfeld_coefficient_mJ_per_K2_per_mol_of_atoms": 1.07, "density_g_per_cm3": 6.13, "volume_Å3_per_atom": 16.26, "magnetic_order": "none", "dimensions_of_bonding": 3, "is_polar": false, "nearest_neighbours_Å": {"Cu–Al": 2.52, "Ni–Al": 2.54, "Zr–Ni": 2.67}, "neighbours": {"Zr": "1 Ni at 2.67 Å, 4 Cu at 2.80 Å, 6 Al (2 at 3.02 and 4 at 3.06 Å) and 4 Zr at 3.42 Å", "Ni": "6 Al at 2.54 Å and 3 Zr at 2.67 Å", "Cu": "3 Al at 2.52 Å and 6 Zr at 2.80 Å", "Al": "2 Cu at 2.52 Å, 2 Ni at 2.54 Å, 2 Al at 2.74 Å and 6 Zr (2 at 3.02 and 4 at 3.06 Å)"}, "shortest_distances_of_other_pairs_Å": {"Cu–Cu": 3.77, "Ni–Ni": 3.97}, "lowest_mixture_of_other_formulas": [{"formula": "ZrCuAl", "space_group": "P-62m", "share_of_atoms": 0.667, "formation_energy_eV_per_atom": -0.475, "structure_is_from": "Alexandria"}, {"formula": "ZrNiAl", "space_group": "P-62m", "share_of_atoms": 0.333, "formation_energy_eV_per_atom": -0.677, "structure_is_from": "the Materials Project"}], "energy_above_that_mixture_meV_per_atom": -27}, "structure": {"cell": {"a": 6.522, "c": 3.972}, "sites": [["Zr", "3f", 0.4092, 0, 0], ["Ni", "1a", 0, 0, 0], ["Cu", "2d", "1/3", "2/3", 0.5], ["Al", "3g", 0.757, 0, 0.5]], "relaxed_in": "r²SCAN", "before_relaxation": {"source": "a calculated one from the Open Quantum Materials Database", "space_group": "P-62m", "cell": {"a": 6.864, "c": 3.64}, "sites": [["Zr", "3f", 0.4012, 0, 0], ["Ni", "1a", 0, 0, 0], ["Cu", "2d", "1/3", "2/3", 0.5], ["Al", "3g", 0.7531, 0, 0.5]]}}, "notes_on_the_results": {"notes": ["DFT reaches this structure both by itself and after a learned potential has taken the relaxation's first steps. No distortion of lower symmetry was looked for, except any that an order of spins or orbitals brings, so the crystal may be unstable against one.", "The relaxed crystal is itself among the listed phases, one from OQMD.", "No lower state came from starting with parallel or opposed spins."]}, "run_times": {"relaxation_and_ground_state": ["The learned potential PET-OMat, first guess at the structure, which DFT may not use (9 atoms): 9 s on 4 vCPUs (AMD EPYC).", "r²SCAN single point, 9 runs (9 atoms): from 11 s (324 k-points, light settings) to 31 s (324 k-points, spin-polarised, light settings) on 4 vCPUs (AMD EPYC), summing to 2.7 min.", "r²SCAN single point, 4 runs (18 atoms, spin-polarised, light settings): from 14 s (180 k-points) to 22 s (162 k-points) on 16 vCPUs (AMD EPYC), summing to 76 s.", "r²SCAN relaxation, 3 runs (9 atoms): from 10 s (112 k-points, 2 steps) to 26 s (360 k-points, 5 steps) on 4 vCPUs (AMD EPYC), summing to 55 s.", "r²SCAN single point with band energies (9 atoms, 360 k-points, bands at 144 k-points): 25 s on 4 vCPUs (AMD EPYC).", "Together these used 37 vCPU-minutes."]}}